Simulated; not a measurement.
{"formula": "C16H14N4", "space_group": "P-1", "property": "spin–orbit splittings at the band edges", "method": {"name": "r²SCAN with spin–orbit coupling", "program": "dft", "known_error": "In our tests on 11 semiconductors with no atom heavier than tellurium, r²SCAN's split-off energies were typically 5% under the measured ones (in Carrier and Wei, arXiv:cond-mat/0403409), while its gaps are usually too narrow, and its spin splittings have had only one test against measurement (Sakano et al., arXiv:1205.3005)."}, "notes": ["The bands, and so the gap, were made self-consistent with spin–orbit coupling, with no atom moved.", "The crystal has an inversion, which with time reversal keeps every level twofold, so no band's spins are split.", "Coordinates of k are in the reciprocal axes of the conventional cell.", "The remaining notes are on the crystal's structure and ground state.", "In a crystal of molecules, the gap in r²SCAN+rVV10 was typically 35 to 45% narrower than by G₀W₀ in our tests."], "structure": {"cell": {"a": 7.433, "b": 8.769, "c": 10.249, "alpha": 103.21, "beta": 97.76, "gamma": 102.97}, "sites": [["C", "2i", -0.0034, 0.3377, 0.4673], ["C", "2i", 0.0069, 0.5823, 0.6344], ["C", "2i", 0.0042, 0.4178, 0.6035], ["C", "2i", 0.097, 0.3753, 0.8316], ["C", "2i", 0.1571, 0.2973, 0.0295], ["C", "2i", 0.2244, 0.5286, 0.8927], ["C", "2i", 0.2608, 0.0924, 0.5509], ["C", "2i", 0.2798, 0.4463, 0.099], ["C", "2i", 0.3138, 0.5634, 0.027], ["C", "2i", 0.3064, 0.9645, 0.9652], ["C", "2i", 0.3264, 0.0832, 0.3365], ["C", "2i", 0.3917, 0.006, 0.1034], ["C", "2i", 0.4024, 0.2335, 0.6118], ["C", "2i", 0.4119, 0.9584, 0.8636], ["C", "2i", 0.4689, 0.2296, 0.3887], ["C", "2i", 0.493, 0.6966, 0.4728], ["H", "2i", -0.0019, 0.2112, 0.4419], ["H", "2i", 0.0048, 0.6467, 0.7375], ["H", "2i", 0.0668, 0.7942, 0.3379], ["H", "2i", 0.1305, 0.2008, 0.0804], ["H", "2i", 0.1504, 0.9128, 0.1703], ["H", "2i", 0.17, 0.0377, 0.6118], ["H", "2i", 0.1547, 0.9393, 0.9373], ["H", "2i", 0.2541, 0.6178, 0.836], ["H", "2i", 0.3477, 0.4679, 0.2042], ["H", "2i", 0.3412, 0.9297, 0.7581], ["H", "2i", 0.3831, 0.5838, 0.432], ["H", "2i", 0.4118, 0.6817, 0.0741], ["H", "2i", 0.4254, 0.2881, 0.7206], ["H", "2i", 0.4543, 0.7157, 0.6788], ["N", "2i", -0.0009, 0.3278, 0.6997], ["N", "2i", 0.0664, 0.2609, 0.9002], ["N", "2i", 0.2224, 0.0171, 0.4175], ["N", "2i", 0.277, 0.0016, 0.2004]], "relaxed_in": "r²SCAN+rVV10", "starting_structure": "a measured one from the Crystallography Open Database"}, "values": {"r²SCAN_gap_without_the_coupling_eV": 2.63, "r²SCAN_gap_with_the_coupling_eV": 2.63, "valence_top_at": "zone-boundary point k = (0.5, 0, −0.5)", "conduction_bottom_at": "Γ", "valence_spin_splitting_meV": 0, "valence_spin_splitting_coefficient_α_eV_Å": 0, "conduction_spin_splitting_meV": 0, "conduction_spin_splitting_coefficient_α_eV_Å": 0}, "ground_state": {"method": "r²SCAN+rVV10", "program": "dft", "energy_above_hull_meV_per_atom": 183, "magnetic_order": "none"}, "notes_on_the_results": {"notes": ["Without the coupling, neither edge is a threefold level that lies clear of the other bands, so no split-off energy is given.", "The remaining notes are on the crystal's structure and ground state.", "Its volume ends 6% smaller than in the measured structure from which it began. The calculation leaves out thermal and zero-point expansion."]}, "run_times": {"this_property": ["r²SCAN single point, 2 runs (68 atoms): 7 s (18 k-points) and 33 s (75 k-points) on 16 vCPUs.", "r²SCAN single point with band energies, 3 runs (68 atoms, 18 k-points): from 6 s (bands at 15 k-points) to 67 s (bands at 77 k-points) on 16 vCPUs, summing to 88 s.", "r²SCAN+SOC single point with band energies (68 atoms, 18 k-points, with a search for the band edges over many further k-points): 26 s on 16 vCPUs (Intel Xeon).", "Together these used 41 vCPU-minutes."]}}